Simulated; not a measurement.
{"formula": "ZrS3", "space_group": "Cmcm", "property": "refractive index and optical absorption", "method": {"name": "r²SCAN+rVV10 by independent particles, moved to HSE06's gap, without excitons, local fields, phonons or spin–orbit coupling", "program": "dft", "known_error": "In our tests on 54 crystals with direct gaps over 1.2 eV, it missed the refractive index measured below the gap by 3% on average, while Abbe numbers were about a quarter too high, and absorption near the edge was often only half the measured."}, "notes": ["Local fields would lower the index and the absorption most for light polarised perpendicular to its layers. In our tests on four layered semiconductors, that index less the one within the layers was 0.2 to 0.6 too high, so a large birefringence may be half the real one, and a small one many times too small or of the wrong sign.", "The onsets share the error of HSE06's gap. In our tests on 150 semiconductors to which it gave 1 to 4 eV, HSE06 missed the measured gap by 0.3 eV on average, and was up to about 1 eV too narrow in ionic ones.", "Coordinates of k are in the reciprocal axes of the conventional cell.", "The remaining notes are on the crystal's structure and ground state.", "The gap in r²SCAN+rVV10 is typically 20 to 30% too narrow, by our tests."], "caution": "Some of these results are doubtful; see the notes after them.", "values": {"refractive_index_at_long_wavelengths": 2.69, "electronic_permittivity": 7.26, "refractive_index_at_589_nm": 2.94, "refractive_index_at_589_nm_by_polarisation": {"along a": 2.95, "along b": 2.74, "along c": 3.11}, "birefringence_at_long_wavelengths": 0.217, "birefringence_at_589_nm": 0.366, "abbe_number": null, "onset_of_direct_absorption_at_1_per_μm_eV": 2.4, "onset_above_band_gap_eV": 0.57, "onset_of_direct_absorption_at_10_per_μm_eV": 2.66, "direct_absorption_at_589_nm_per_μm": 0.36, "efficiency_of_an_ideal_solar_cell_0.5_μm_thick_by_direct_absorption_percent": 14.5}, "structure": {"cell": {"a": 5.144, "b": 18.237, "c": 3.637}, "sites": [["Zr", "4c", 0, 0.1742, 0.25], ["S", "4c", 0, 0.7233, 0.25], ["S", "8g", 0.2015, 0.9118, 0.25]], "relaxed_in": "r²SCAN+rVV10", "starting_structure": "a calculated one from the Alexandria database"}, "ground_state": {"method": "r²SCAN+rVV10", "program": "dft", "energy_above_hull_meV_per_atom": 7, "magnetic_order": "none"}, "notes_on_the_results": {"notes": ["Every transition is moved up by 0.56 eV, which makes the least direct gap 1.82 eV, as in HSE06. That is also its band gap.", "The transition across r²SCAN+rVV10's least direct gap, at the zone-boundary point k = (0, 1, 0), is forbidden or nearly so: its Kane energy 2|p|²/m is under 0.01 eV. The first transition at that point whose mean Kane energy is 1 eV or more lies 0.97 eV higher.", "Direct absorption that is under 1 per μm, but can still matter in a thick piece, begins at the least direct gap of 1.82 eV.", "The polarisations' onsets lie close together: their spread, from where one reaches 1 per μm to where all do, is 0.05 eV.", "Up to 9 eV, the mean ε₂, smoothed, has peaks of 2.2 at 2.7 eV, 12 at 4.9 eV and 12 at 5.9 eV.", "Light of 589 nm lies above the direct gap, so the index there is the real part of a complex one, which we haven't tested and which can change fast with the wavelength. The mean index rises by 0.3149 from 656 to 486 nm, for an Abbe number of 6.2, which doesn't count, since the crystal absorbs at or near those wavelengths.", "Sunlight (AM1.5G) offers 19.1 mA/cm² above the band gap of 1.82 eV, of which a film 500 nm thick on a mirror, with no reflection at its front, absorbs 10.5. With only the radiative loss of a perfect absorber with that gap, a film's efficiency would be 14.5%.", "The remaining notes are on the crystal's structure and ground state.", "The crystal lies 7 meV per atom above another structure of this formula, one from the Materials Project in space group P2_1/m."]}, "run_times": {"this_property": ["HSE06 single point with band energies (8 atoms, 96 k-points, bands at 1 k-point): 18 s on 16 vCPUs (AMD EPYC).", "r²SCAN+rVV10 single point with independent-particle optics, 2 runs (8 atoms, 96 k-points): 8 s (1 k-point for the optics, 23 empty bands) and 69 s (43 empty bands) on 4 vCPUs (AMD EPYC).", "Together these used 9.9 vCPU-minutes."]}}